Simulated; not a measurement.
{"formula": "Ta2Ni2Rh", "space_group": "P4/mbm", "property": "optical response and colour of a metal", "method": {"name": "r²SCAN", "program": "dft", "known_error": "In our tests on 21 metals, its reflectance near 633 nm missed the measured one by 4 percentage points in the median, but by 19 to 28 in copper, TiN and AuAl₂, and in an earlier test by 38 in VN."}, "notes": ["The spectrum is that of independent particles, without local fields or spin–orbit coupling. The free electrons' damping isn't calculated, but taken as 0.1 eV. The transitions between bands are smeared by 0.1 eV, and their lifetimes, which would smooth peaks and dips, are left out.", "A reflectance is a flat surface's at normal incidence, and the colour is that of its mirror reflection in daylight. They and ε are means over polarisations. The film is free-standing and has that mean ε, and the sunlight is AM1.5G. The sphere is far smaller than the wavelength, and a value for a range is a mean over photon energy. The dip is the lowest clear local minimum from 390 to 750 nm, and its place is only rough.", "The lowest plasmon is taken as the first energy at which ε₁ rises through zero with an ε₂ under 2, or under 5 if that zero is sharp. The strongest peak of energy loss can lie far higher. Over 8 eV ε₁ often grazes zero, so the plasmon can be many eV wide, and another zero could have counted. Its energy hasn't been tested against measurement."], "values": {"unscreened_plasma_energy_of_free_electrons_eV": 3.43, "least_unscreened_plasma_energy_over_polarisations_eV": 2.54, "polarisation_of_plasmon_and_onset": "along c", "lowest_plasmon_eV": 11.68, "interband_onset_eV": null, "reflectance_percent": {"450 nm": 53, "550 nm": 48, "633 nm": 47, "650 nm": 48}, "permittivity_at_633_nm": {"ε1": 11, "ε2": 19}, "dip_in_reflectance": {"wavelength_nm": 520, "reflectance_percent": 47}, "interband_ε2": {"0.5 eV": 33, "0.75 eV": 37, "1 eV": 40, "1.25 eV": 34, "1.5 eV": 24, "2 eV": 19, "3 eV": 25, "5 eV": 12}, "colour_CIELAB": {"L*": 75, "a*": 3, "b*": -4, "C*": 5}, "sunlight_absorbed_by_an_opaque_piece_percent": 45, "daylight_through_a_10_nm_film_percent": 22, "width_of_hyperbolic_range_eV": 0.0, "absorption_of_a_small_sphere_in_water_um2_per_um3": {"400 to 700 nm": 8.5, "700 to 1350 nm": 4.1}, "mean_interband_ε2_from_800_to_2500_nm": 35}, "structure": {"cell": {"a": 6.714, "c": 3.109}, "sites": [["Ta", "4g", 0.1762, 0.6762, 0], ["Ni", "4h", 0.3753, 0.8753, 0.5], ["Rh", "2b", 0, 0, 0.5]], "relaxed_in": "r²SCAN", "starting_structure": "a calculated one from the Alexandria database"}, "ground_state": {"method": "r²SCAN", "program": "dft", "energy_above_hull_meV_per_atom": 21, "magnetic_order": "none"}, "notes_on_the_results": {"notes": ["The free electrons' plasma energy is 3.43 eV (2.5 across c and 4.7 along c). The plasmon is given for light polarised along c, where the crystal conducts best. That polarisation's ε₁ first rises through zero at 0.76 eV, but with an ε₂ of 58 that is too damped to count as a plasmon. The lowest zero that is sharp, or has little loss, is the plasmon at 11.68 eV.", "Up to 8 eV, the mean ε₂ of the transitions between bands has local peaks of 43 at 0.9 eV and 27 at 3.3 eV. For light polarised along c, the ε₂ of the transitions between bands is already over 1 at 0.3 eV, the lowest energy that is looked at, so no onset is given. A clear window, in which it stays under 1 just above the plasmon, is looked for only where the plasmon lies under 5 eV.", "At 633 nm, depending on the polarisation, it reflects 50% across c and 42% along c, a contrast of 8 points.", "Between 0.5 and 5 eV, a small sphere of it in water absorbs with its most prominent peak at 1.85 eV, where its cross-section for each volume is 9.0 μm² per μm³ and ε is −1.8 + 12i for the polarisation that absorbs most. By 5 eV that cross-section has risen further, to 44. The sphere's plasmon needs ε₁ near −3.5 and a small ε₂.", "From 0.87 eV to 1.88 eV, ε₁ is negative for one polarisation and positive for another, and that is the widest of several such stretches. But to count as hyperbolic it has to be larger in size than ε₂ in both, and no such range is 0.05 eV wide. Within that stretch it comes nearest at 1.68 eV, where ε is 14 + 23i across c and −10 + 19i along c."]}, "run_times": {"this_property": ["r²SCAN single point with independent-particle optics (10 atoms, 448 k-points, 112-point k-mesh for the optics, 176 bands, k·p interpolation between the k-points): 2.1 min on 4 vCPUs (AMD EPYC)."]}}